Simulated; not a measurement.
{"formula": "Ba3Sn2O7", "space_group": "Cmmm", "property": "electronic permittivity and Born charges", "method": {"name": "HSE06 perturbation theory, with the ions held, on the structure from r²SCAN+rVV10", "program": "dft", "known_error": "In our tests of HSE06 on 19 crystals without moments, the electronic permittivity was typically 2% from the measured one, and at worst 35% too low."}, "notes": ["The indices and the reflectance, at normal incidence, hold well below the gap and above the vibrations, and the polarisability is by Clausius and Mossotti's relation. A single permittivity is a mean over directions, and the single index and the reflectance follow from the mean electronic permittivity. The principal indices are listed lowest first, and the birefringence is their spread.", "Tensors have x along a and y in the plane of a and b, and a Born tensor is that of the atom at its site's listed position, with a row for each direction of the field. An element's sites are numbered in the structure's order.", "The structure's stability wasn't tested in HSE06.", "The values leave out spin–orbit coupling.", "The remaining notes are on the crystal's structure and ground state.", "The gap in r²SCAN+rVV10 is typically 20 to 30% too narrow, by our tests."], "caution": "The crystal's structure or ground state is in some doubt; see the notes after the results.", "structure": {"cell": {"a": 4.158, "b": 21.885, "c": 4.052}, "sites": [["Ba", "2a", 0, 0, 0], ["Ba", "4i", 0, 0.1825, 0], ["Sn", "4j", 0, 0.4049, 0.5], ["O", "2c", 0.5, 0, 0.5], ["O", "4i", 0, 0.4058, 0], ["O", "4j", 0, 0.0937, 0.5], ["O", "4j", 0, 0.3114, 0.5]], "relaxed_in": "r²SCAN+rVV10", "starting_structure": "a calculated one from the Alexandria database"}, "values": {"electronic_permittivity": 3.95, "refractive_index": 1.99, "principal_refractive_indices": [1.959, 1.996, 2.006], "birefringence": 0.047, "reflectance_below_the_gap": 0.109, "electronic_polarisability_Å3_per_formula_unit": 21.8, "electronic_permittivity_tensor": [[3.98, 0, 0], [0, 3.84, 0], [0, 0, 4.02]], "born_charges_e": [{"site": "Ba1", "mean": 2.71, "tensor": [[2.77, 0, 0], [0, 2.56, 0], [0, 0, 2.8]]}, {"site": "Ba2", "mean": 2.75, "tensor": [[2.79, 0, 0], [0, 2.53, 0], [0, 0, 2.94]]}, {"site": "Sn", "mean": 4.2, "tensor": [[4.42, 0, 0], [0, 3.82, 0], [0, 0, 4.36]]}, {"site": "O1", "mean": -2.36, "tensor": [[-2.01, 0, 0], [0, -3.12, 0], [0, 0, -1.96]]}, {"site": "O2", "mean": -2.39, "tensor": [[-2.05, 0, 0], [0, -1.81, 0], [0, 0, -3.31]]}, {"site": "O3", "mean": -2.42, "tensor": [[-3.32, 0, 0], [0, -1.87, 0], [0, 0, -2.08]]}, {"site": "O4", "mean": -2.31, "tensor": [[-2.22, 0, 0], [0, -2.39, 0], [0, 0, -2.33]]}]}, "ground_state": {"method": "r²SCAN+rVV10", "program": "dft", "energy_above_hull_meV_per_atom": 81, "magnetic_order": "none"}, "notes_on_the_results": {"notes": ["The remaining notes are on the crystal's structure and ground state.", "The crystal lies 81 meV per atom above another structure of this formula, one from the Materials Project in space group I4/mmm."]}, "run_times": {"this_property": ["HSE06 single point (12 atoms, 36 k-points): 25 s on 16 vCPUs (Intel Xeon).", "HSE06 DFPT permittivity and Born charges with their ground state (12 atoms, 36 k-points, further k-points of its own for the field's response): 92 s on 16 vCPUs (Intel Xeon).", "Together these used 31 vCPU-minutes."]}}